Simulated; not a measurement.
{"formula": "MnNi3Zn2", "space_group": "P4/mmm", "property": "electric field gradients and quadrupole couplings", "method": {"name": "r²SCAN", "program": "our DFT code", "known_error": "In our tests on 74 crystals, none a known magnet or with a U, 83 quadrupole couplings lay typically 10% from the measured ones, but small ones can be far off, and in four salts with nearly degenerate d orbitals Fe's Mössbauer splittings were mostly 1.6 to 3 times too large."}, "notes": ["The gradients are for atoms at rest. Vzz is the tensor's principal value of largest size. A coupling is the size of eQVzz/h, for the isotope's tabulated quadrupole moment Q (Stone, IAEA, INDC(NDS)-0833, 2021). A site's number counts its element's sites in the structure's order.", "The gradients are those of the magnetic state, whose order, uneven filling of the orbitals or slight distortion can give a site a gradient or an asymmetry that the structure's symmetry forbids. Where it makes a site's atoms differ, the largest is given. An NQR line leaves out the hyperfine field of that order, which would split it.", "The remaining notes are on the crystal's structure and ground state.", "r²SCAN can give a metal moments that are too large, or that the real one lacks, and can choose the wrong order."], "caution": "Some of these results are doubtful; see the notes after them.", "structure": {"cell": {"a": 2.887, "c": 8.52}, "sites": [["Mn", "1a", 0, 0, 0], ["Ni", "1d", 0.5, 0.5, 0.5], ["Ni", "2h", 0.5, 0.5, 0.1686], ["Zn", "2g", 0, 0, 0.3354]], "relaxed_in": "r²SCAN", "starting_structure": "a calculated one from the Alexandria database"}, "values": {"sites": {"Mn": {"Vzz_1e21_V_per_m2": 1.45, "asymmetry": 0.0, "Vzz_axis": "along c", "isotope": "55Mn", "quadrupole_coupling_size_MHz": 11.6, "highest_NQR_line_MHz": 3.48}, "Ni1": {"Vzz_1e21_V_per_m2": -0.16, "asymmetry": 0.0, "isotope": "61Ni", "quadrupole_coupling_size_MHz": 0.621, "highest_NQR_line_MHz": 0.31}, "Ni2": {"Vzz_1e21_V_per_m2": -1.72, "asymmetry": 0.0, "isotope": "61Ni", "quadrupole_coupling_size_MHz": 6.74, "highest_NQR_line_MHz": 3.37}, "Zn": {"Vzz_1e21_V_per_m2": -0.5, "asymmetry": 0.0, "isotope": "67Zn", "quadrupole_coupling_size_MHz": 1.47, "highest_NQR_line_MHz": 0.441}}}, "ground_state": {"method": "r²SCAN", "program": "our DFT code", "energy_above_hull_meV_per_atom": 19, "magnetic_order": "ferromagnetic"}, "notes_on_the_results": {"notes": ["By Löwdin's projections, Mn's d orbitals hold 5.68 electrons, and dxy + dx²−y² − (dxz + dyz)/2 − dz² is +0.03, with z along the axis of Vzz. These counts move charge from anions to cations, so they compare only between sites with like neighbours, and to about 0.03 electron. A positive imbalance makes Vzz more positive, but uneven p orbitals, which aren't counted, often outweigh it.", "The gradient at Ni1 and Ni2 is less sure than the known error says. In our repeats of gradients over 0.3 × 10²¹ V/m² that passed our other checks, our DFT code's and VASP's sizes differed by over a quarter at 17 of 48 sites of Ni and 12 of 44 of Ir, against 4% of all others.", "At Ni1, Ni2 and Zn, a coarser mesh of k-points may change the gradient by up to a quarter, or by 0.04 × 10²¹ V/m² where it is small."]}, "run_times": {"this_property": ["Our DFT code, r²SCAN single point with electric field gradients, 2 runs (6 atoms, spin-polarised): 36 s (2,560 k-points) and 64 s (5,488 k-points) on 16 vCPUs (AMD EPYC).", "Our DFT code, r²SCAN single point (6 atoms, 1,152 k-points, spin-polarised): 68 s on 4 vCPUs (AMD EPYC).", "Together these used 31 vCPU-minutes."]}}